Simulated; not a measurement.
{"formula": "YAuTe2", "space_group": "Amm2", "property": "Seebeck coefficient against doping and temperature", "of": {"carriers": "holes"}, "method": {"name": "Boltzmann equation at a constant relaxation time, on r²SCAN's bands with spin–orbit coupling and without rVV10", "program": "The DFT code and BoltzTraP2 26.3.1", "known_error": "In our tests on six undoped semimetals at 300 K, it had the wrong sign in four, and missed the measured coefficients by 9 to 177 μV/K. In later tests with the DFT code on ScAs and WSi₂, whose bands overlap by over 1 eV, it had the right signs, and missed their small coefficients by up to 7 μV/K. Our only test on a doped crystal whose bands overlap by over 0.1 eV in r²SCAN was Cu₃SbSe₄, which is really a semiconductor, and there it missed measured coefficients by up to 340 μV/K."}, "notes": ["Each mass is that of one parabolic band with as many holes and the same conductivity or Seebeck coefficient. Those are of the holes alone, and count the undoped crystal's own among them. The Seebeck mass is null where no such band was found.", "While one sign of carrier conducts, the coefficient depends on how the relaxation time changes with energy, and not on its length. The second set of values has scattering in proportion to the density of states, which in doped crystals missed measurements by more, nearly always falling short, and sometimes had the wrong sign. Among undoped semimetals it had the measured sign in CoSi, NbP, NbAs, TaAs and ScAs, but on r²SCAN's bands not in Fe₂VAl.", "Doping only moves the Fermi level in the static crystal's bands, which is crude at 10²¹ per cm³. Phonon drag and polarons are left out, and whether the crystal can be so doped or so heated isn't calculated."], "caution": "Some of these results are doubtful; see the notes after them.", "values": {"net_doping_per_cm3": [1e+18, 1e+19, 1e+20, 1e+21], "seebeck_coefficient_microvolt_per_K": {"300 K": [-1, -1, -1, -2], "600 K": [-3, -3, -3, -5], "900 K": [-4, -4, -4, -7]}, "seebeck_coefficient_with_scattering_by_density_of_states_microvolt_per_K": {"300 K": [-3, -3, -3, -6], "600 K": [-6, -6, -7, -13], "900 K": [-11, -11, -11, -21]}, "seebeck_coefficient_by_axis_microvolt_per_K": {"a": {"300 K": [-1, -1, -1, -2], "600 K": [-2, -2, -2, -5], "900 K": [-4, -4, -4, -7]}, "b": {"300 K": [-2, -2, -2, -2], "600 K": [-3, -3, -3, -5], "900 K": [-4, -4, -5, -8]}, "c": {"300 K": [2, 2, 2, 11], "600 K": [9, 9, 11, 47], "900 K": [43, 44, 50, 125]}}, "conductivity_over_relaxation_time_1e18_per_ohm_m_s": {"300 K": [480, 480, 480, 460], "600 K": [480, 480, 480, 460], "900 K": [470, 470, 470, 460]}, "conductivity_over_relaxation_time_by_axis_1e18_per_ohm_m_s": {"a": {"300 K": [690, 690, 690, 670], "600 K": [690, 690, 690, 670], "900 K": [680, 680, 680, 660]}, "b": {"300 K": [740, 740, 740, 710], "600 K": [740, 740, 740, 710], "900 K": [740, 740, 730, 710]}, "c": {"300 K": [3.0, 3.0, 3.1, 3.4], "600 K": [3.1, 3.1, 3.1, 3.7], "900 K": [3.4, 3.4, 3.5, 4.7]}}, "undoped_seebeck_coefficient_microvolt_per_K": {"300 K": -1, "600 K": -3, "900 K": -4}, "undoped_seebeck_coefficient_with_scattering_by_density_of_states_microvolt_per_K": {"300 K": -3, "600 K": -6, "900 K": -11}, "undoped_seebeck_coefficient_by_axis_microvolt_per_K": {"a": {"300 K": -1, "600 K": -2, "900 K": -4}, "b": {"300 K": -2, "600 K": -3, "900 K": -4}, "c": {"300 K": 2, "600 K": 9, "900 K": 43}}, "undoped_conductivity_over_relaxation_time_1e18_per_ohm_m_s": {"300 K": 480, "600 K": 480, "900 K": 470}, "undoped_conductivity_over_relaxation_time_by_axis_1e18_per_ohm_m_s": {"a": {"300 K": 690, "600 K": 690, "900 K": 680}, "b": {"300 K": 740, "600 K": 740, "900 K": 740}, "c": {"300 K": 3.0, "600 K": 3.1, "900 K": 3.4}}, "undoped_carriers_of_each_sign_per_cm3": {"300 K": 3.4e+21, "600 K": 3.4e+21, "900 K": 3.4e+21}, "fermi_level_below_the_valence_band_top_eV": {"300 K": [1.69, 1.69, 1.7, 1.83], "600 K": [1.69, 1.69, 1.7, 1.83], "900 K": [1.69, 1.69, 1.7, 1.83]}, "conductivity_mass_in_electron_masses": {"300 K": [0.41, 0.41, 0.41, 0.45], "600 K": [0.41, 0.41, 0.41, 0.46], "900 K": [0.41, 0.41, 0.42, 0.46]}, "seebeck_mass_in_electron_masses": {"300 K": [null, null, null, null], "600 K": [0.22, 0.22, 0.21, null], "900 K": [0.22, 0.22, 0.21, 0.13]}, "overlap_of_these_bands_eV": 2.95}, "structure": {"cell": {"a": 4.051, "b": 4.036, "c": 13.188}, "sites": [["Y", "2a", 0, 0, 0], ["Au", "2b", 0.5, 0, 0.1843], ["Te", "2a", 0, 0, 0.6827], ["Te", "2b", 0.5, 0, 0.4094]], "relaxed_in": "r²SCAN+rVV10", "starting_structure": "a calculated one from the Alexandria database"}, "ground_state": {"method": "r²SCAN+rVV10", "program": "dft", "energy_above_hull_meV_per_atom": 43, "magnetic_order": "none"}, "notes_on_the_results": {"notes": ["The undoped crystal's own electrons and holes change the coefficient by 10 μV/K or more up to 10²¹ per cm³ at 300 K, up to 10²¹ at 600 K and up to 10²¹ at 900 K, and the second set's often at heavier doping and lower temperature too. Those values, of which some even have their sign reversed, hang on the overlap, and on giving electrons and holes the same relaxation time. r²SCAN can close a real gap. HSE06 gives these bands no gap.", "The bands have an overlap of 2.95 eV, against an overlap of 2.85 eV without spin–orbit coupling. A narrow gap or an overlap can change much with the method, and these results with it.", "Within 0.3 eV of their top, the valence bands have maxima at the zone-boundary point k = (0, 0.5, 0.5) (2 valleys). Here k is in the reciprocal axes of the conventional cell. Valleys with a barrier of under 15 meV between them count as one.", "BoltzTraP2 interpolated the bands from 851 k-points that symmetry leaves distinct, and misses further points in and around the overlap by about 10 meV.", "If the real crystal has a gap, even HSE06 may leave it too narrow or closed, since the structure was relaxed without one, which can move the bonds that set it.", "The undoped values hang on the overlap, and the coefficient above all on the assumption that electrons and holes have the same relaxation time.", "The values without an axis are for grains of all orientations side by side. It can conduct under 5% as well along c as it does at best, so the coefficient there is of little use, and a few carriers of the other sign can set it.", "No doping that was calculated gives the coefficient the carriers' own sign, so they have no power factor."]}, "run_times": {"this_property": ["r²SCAN single point, 2 runs (4 atoms): 7 s (120 k-points) and 55 s (1,944 k-points) on 4 vCPUs (AMD EPYC).", "r²SCAN single point with band energies (4 atoms, 400 k-points, bands at 351 k-points): 32 s on 4 vCPUs (AMD EPYC).", "r²SCAN+SOC single point with band energies, 4 runs (4 atoms, 480 k-points): from 12 s (bands at 70 k-points) to 46 s (bands at 262 k-points) on 16 vCPUs, summing to 2.2 min.", "BoltzTraP2, band interpolation and Boltzmann transport (4 atoms, 16 bands, 851 irreducible k-points): 42 s on 4 vCPUs (Intel Xeon).", "BoltzTraP2, band interpolation and search for valleys (4 atoms, 16 bands, 851 irreducible k-points): 33 s on 4 vCPUs (Intel Xeon).", "Together these used 46 vCPU-minutes."]}}